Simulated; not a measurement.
{"formula": "Cs2NiCo3F12", "space_group": "C2/m", "property": "magnetic ground state among collinear orders", "method": {"name": "r²SCAN+U (U = 2.4 eV on Ni and 2.3 eV on Co)", "program": "dft", "known_error": "On oxides and halides with a U in our tests, it told rightly whether a magnet has a net moment or is an antiferromagnet in 158 of 184, missed measured ordered moments by 0.3 μB on average, and gave an order to 10 of 11 that really have none. Its competing phases and elements may have used any of our builds. Put on one zero, their energies agreed within 0.13 meV per atom in nine of ten, but about one magnetic run in fifty ended in another state."}, "notes": ["The moments are spins alone, and a site's is that within a sphere whose radius is about 0.4 of its atom's shortest bond.", "A label such as Co2 counts that element's sites, in the structure's order.", "In our tests on five chlorides and bromides, the gap in r²SCAN with a U was up to 1.5 eV too narrow. We have tested no fluoride, whose gap may be several eV too narrow.", "With a U, an order of the d orbitals can distort a crystal far more than it really does."], "caution": "Some of these results are doubtful; see the notes after them.", "structure": {"cell": {"a": 12.59, "b": 7.32, "c": 7.297, "beta": 125}, "sites": [["Cs", "4i", 0.3699, 0, 0.6245], ["Ni", "2a", 0, 0, 0], ["Co", "2c", 0, 0, 0.5], ["Co", "4e", 0.25, 0.25, 0], ["F", "4i", 0.0728, 0, 0.3219], ["F", "4i", 0.319, 0, 0.0694], ["F", "8j", 0.1266, 0.1975, 0.0642], ["F", "8j", 0.1326, 0.1972, 0.6924]], "relaxed_in": "r²SCAN+U (U = 2.4 eV on Ni and 2.3 eV on Co)", "starting_structure": "a calculated one from the Alexandria database"}, "values": {"magnetic_order": "ferrimagnetic", "kind_of_order_is_decided_in_this_method": true, "net_moment_μB_per_formula_unit": 3.0, "magnetisation_T": 0.13, "site_moments_μB": {"Ni": -1.71, "Co2": 3.13, "Co1": -2.56, "F4": 0.09, "F2": 0.14, "F3": 0.08, "F1": -0.05}, "list_of_orders": [{"order": "the ground state's order (spins opposed in all of the Co2–Ni pairs at 3.64 Å, none of the Co1–Ni pairs at 3.65 Å, all of the Co1–Co2 pairs at 3.65 Å and none of the Co2–Co2 pairs at 6.29 Å)", "energy_meV_per_magnetic_atom": -47}, {"order": "spins opposed in half of the Co2–Ni pairs at 3.64 Å, all of the Co1–Ni pairs at 3.65 Å, half of the Co1–Co2 pairs at 3.65 Å and all of the Co2–Co2 pairs at 6.29 Å", "energy_meV_per_magnetic_atom": -37}, {"order": "spins opposed in all of the Co2–Ni pairs at 3.64 Å, half of the Co1–Ni pairs at 3.65 Å, half of the Co1–Co2 pairs at 3.65 Å and none of the Co2–Co2 pairs at 6.29 Å", "energy_meV_per_magnetic_atom": -36}, {"order": "Co opposed to Ni (spins opposed in all of the Co2–Ni pairs at 3.64 Å, all of the Co1–Ni pairs at 3.65 Å, none of the Co1–Co2 pairs at 3.65 Å and none of the Co2–Co2 pairs at 6.29 Å)", "energy_meV_per_magnetic_atom": -27}, {"order": "parallel spins", "energy_meV_per_magnetic_atom": 0}]}, "ground_state": {"method": "r²SCAN+U", "program": "dft", "energy_above_hull_meV_per_atom": 0}, "notes_on_the_results": {"notes": ["By their coarse meshes of k-points, the list's energies can be several meV off.", "The crystal's relaxation began in space group R-3m with 18 atoms in the primitive cell, and didn't keep that symmetry.", "Spins are opposed in all of the Co2–Ni pairs at 3.64 Å and in none of the Co1–Ni pairs at 3.65 Å.", "This is the lowest state found from 15 collinear starts. The list's distances and energies, per Ni or Co atom, are from rougher runs with fewer k-points, on the structure relaxed from parallel spins. With the two compared states relaxed and with the full k-points, this state lies 50 meV per Ni or Co atom below parallel spins. The list leaves out further states, from −35 up.", "The electrons with a U may settle in several states, and this is the lowest that a search found in this cell. The orbitals with a U have less symmetry than the starting structure, and the atoms were free to follow. A run that starts from free atoms' orbitals, with high parallel spins, ends instead in a metal. That lies 6 meV per atom above the lowest state that a search of the orbitals finds, with both on a starting guess that a learned potential had relaxed and DFT hadn't."]}}